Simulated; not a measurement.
{"formula": "FeScF6", "space_group": "R-3", "property": "band gap", "method": {"name": "HSE06, without phonons or spin–orbit coupling", "program": "dft", "known_error": "In our tests on 44 magnetic insulators of 3d metals, HSE06 missed the measured gap, mostly an edge of absorption, by 0.7 eV on average, and was usually too wide."}, "notes": ["Whether the gap is direct is judged in the zone of the magnetic cell, which is twice as large as the crystal's primitive cell and folds its bands.", "Excitations within a partly filled d shell can absorb light far below this gap.", "The remaining notes are on the crystal's structure and ground state.", "r²SCAN+U can choose the wrong magnetic order, or give one to a crystal that really has none."], "values": {"band_gap_eV": 5.61, "gap_type": "direct", "least_direct_gap_eV": 5.61, "sizes_of_the_largest_moments_within_atomic_spheres_μB": {"Fe": 4.15}}, "structure": {"cell": {"a": 5.321, "c": 13.724}, "sites": [["Fe", "3a", 0, 0, 0], ["Sc", "3b", 0, 0, 0.5], ["F", "18f", 0.0076, 0.4121, 0.7483]], "relaxed_in": "r²SCAN+U (U = 2.5 eV on Fe)", "starting_structure": "a calculated one, made by putting other elements into a structure from the Materials Project or the Crystallography Open Database and relaxing it with the learned potential PET-OMat"}, "ground_state": {"method": "r²SCAN+U", "program": "dft", "energy_above_hull_meV_per_atom": 8, "band_gap_eV": 4.24, "magnetic_order": "antiferromagnetic"}, "run_times": {"this_property": ["HSE06 single point (16 atoms, 32 k-points, spin-polarised): 19 s on 16 vCPUs (AMD EPYC)."]}}